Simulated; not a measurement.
{"fragment": "Mo(NH3)I2", "formula": "MoH3NI2", "face": "β-Mo₂N(001)", "about": "Part of a network of reactions for the thermal atomic layer deposition of Mo2N on itself. The slab was cut from the crystal at rev-vdW-DF2's lattice (a = 4.244, c = 7.987 Å), and is 10.3 Å thick, with its lowest 67% of atoms held and Mo and N outermost. In rev-vdW-DF2 it had the lowest surface energy of 12 endings with the film's own formula, of 8 low-index faces that aren't polar, each in its smallest cell. In rev-vdW-DF2's tests of this slab with Cl, CO and an adatom, a finer k-mesh than the energies' moved an energy of adsorption by up to 0.03 eV (1.3%), a wider cell (where the site was the same) by 0.01 eV (0.4%), and more held layers by 0.01 eV (0.6%), where the percentages are of those energies' mean size. In rev-vdW-DF2 3.5% of the bulk crystal's phonon modes are imaginary, down to 125i cm⁻¹, so it may distort, though this slab didn't. By that functional's static energies this ending would take up more N wherever the film is stable, so a lone fragment here binds to a face that would probably be partly covered. Vibrations are taken on a rigid slab, so by the reduced mass the stretch of a bond to one of its N, other than H's, can be a quarter or more too low. The film is taken to be this form of the crystal, though it may grow in another, or be amorphous.", "method": "Plane-wave PAW DFT. rev-vdW-DF2 made the structures and vibrations, from starts that learned potentials proposed, and r²SCAN+rVV10, optB88-vdW and RPBE are single points on those structures. optB88-vdW is close kin to rev-vdW-DF2, so their agreement shows little, and RPBE has no dispersion, so it binds large fragments too weakly. A star marks what is adsorbed. Each fragment is alone in its cell on a clean face, where a film that grows is crowded and rough. Energies are electronic, with no zero-point energy unless they say so. The slab is Mo72N36, with its lowest 72 atoms held, in a cell of 1.08 nm² by 27.5 Å, with a dipole correction. Its k-mesh is 2×2 shifted for structures and 3×3 shifted for energies, which are extrapolated from a Gaussian smearing of 0.2 eV. Each energy had a search for lower electronic states. rev-vdW-DF2's also tested for a magnet, and the other methods have spin only where it found one. Free molecules and solids were relaxed in rev-vdW-DF2 too, in cells and meshes of their own, and each method has one cutoff for them and the slab. Atoms count as bonded within 1.22 times the sum of their covalent radii plus 0.1 Å, and hollows of different stacking aren't told apart. Wavenumbers are with the slab held still, so by the reduced mass the stretch of a bond to one of its atoms is too low, by up to about half where that atom is much the lighter.", "search": "The learned potential PET-MAD relaxed 112 starts, which were made by docking it at random sites. It then tried 64 changes to the lowest. Another learned potential relaxed 144 more starts. DFT relaxed 5 of the proposed structures.", "known_errors": ["Against 9 binding energies of H, O and small molecules on Ru, Rh and Ir, derived from measurements, the mean absolute error was 0.33 eV (29% of the mean size) in rev-vdW-DF2, 0.49 (43%) in r²SCAN+rVV10, 0.33 (29%) in optB88-vdW and 0.29 (25%) in RPBE. In rev-vdW-DF2, all of them were too strong. RPBE's error is mostly that of NH₃ and two alkanes, which it binds too weakly or not at all. In rev-vdW-DF2, 7 differences between them of over 0.2 eV (0.61 on average) were 25% off, and 100% had the right sign. So rev-vdW-DF2 missed our pass mark (0.2 eV and 25%, with differences under 50% off and 85% right in sign). Trends between faces are barely tested. No measured case had a halogen, a precursor or a large ligand, or was on Mo or a compound.", "In all 26 whole reactions that were checked against tabulated enthalpies (of metal halides, carbonyls and RuO₄), all four methods put the way from the gaseous precursor to the film too far uphill, by a mean 1.6 to 1.9 eV a molecule (47% to 57% of the mean size). Their spread doesn't show this error, and how it's shared among the steps is unknown.", "A random 75 early fragments were searched again, about three times as hard and from another seed. In rev-vdW-DF2 that found a state over 0.1 eV lower (3% of a mean formation energy) in 6 of them, by at most 0.8 eV. The larger ones among them had had about 50 to 65 starts on PET-MAD, where later ones have 112."], "first_starts_that_became_something_else_on_PET-MAD": {"Mo(NH3)I* + I*": 51, "Mo(NH3)* + 2 I*": 6, "MoI* + NH3* + I*": 2, "MoI2* + NH3*": 1}, "formation_energy_eV": {"reaction": "Mo(solid) + 2 HI(g) + NH3(g) → Mo(NH3)I2* + H2(g)", "rev-vdW-DF2": -4.26, "r²SCAN+rVV10": -4.73, "optB88-vdW": -4.45, "RPBE": -2.64, "range": "2.09 eV, 52% of their mean size (0.47 eV without RPBE)", "signs": "agree"}, "in_rev-vdW-DF2": {"bonded": "Mo to 3 Mo and 1 N; I to 1 Mo; I to 2 Mo", "bonds_to_the_slab_Å": {"Mo1–N(s)": [2.11], "Mo1–Mo(s)": [2.25, 2.8, 3.23], "I2–Mo(s)": [2.88], "I3–Mo(s)": [2.89, 3.02]}, "own_bonds_Å": {"Mo1–I2": 2.88, "Mo1–I3": 2.88, "Mo1–N4": 2.29, "N4–H5": 1.03, "N4–H6": 1.03, "N4–H7": 1.03}, "bader_charge_e": -0.18, "bader_charges_e": {"Mo1": 0.67, "I2": -0.5, "I3": -0.43, "N4": -1.06, "H5": 0.37, "H6": 0.38, "H7": 0.38}, "work_function_eV": {"clean": 4.15, "with_it": 3.51}, "d_band_centre_of_the_bonded_atoms_when_clean_eV": -0.31, "largest_move_of_a_slab_atom_Å": 0.24, "wavenumbers_cm-1": "25 50 57 79 84 100 108 115 158 174 206 229 351 579 606 1183 1582 1588 3309 3414 3417", "poses_and_their_eV_above_it_on_the_structures_mesh": [["Mo to 3 Mo and 1 N; I to 1 Mo; I to 2 Mo", 0.0], ["Mo to 4 Mo; I to 1 Mo (×2)", 0.28]], "structure_Å": "Mo1 0.00 0.00 1.60; I2 2.65 0.47 2.60; I3 -2.74 -0.70 2.17; N4 -0.56 1.45 3.27; H5 -0.76 1.04 4.19; H6 -1.38 2.00 2.99; H7 0.22 2.11 3.39; Mo(s) -0.59 1.06 -0.29; N(s) 1.09 -0.70 -0.07; Mo(s) 2.48 1.00 -0.22; Mo(s) -0.60 -2.04 -0.22; Mo(s) -3.52 -1.97 -0.31; Mo(s) -3.55 0.92 -0.25"}, "doubts": ["Some of these results are doubtful; see the notes after them."], "notes_on_the_results": {"doubts": ["In DFT 2 of its 5 starts didn't stay whole, and the lowest of those became Mo(NH3)I* + I*, so this minimum may be a high and short-lived one, whose energy is no guide to how strongly the face binds it."]}, "run_times": ["a search for a fragment's poses with the learned potential PET-MAD (115 atoms): 729 s on 16 vCPUs (Intel Xeon).", "relaxations with a learned potential, and not DFT (115 atoms): 24 s on one shared H100.", "rev-vdW-DF2 relaxation of a slab, 6 runs (108 to 115 atoms): 56 to 686 s each on 16 vCPUs (AMD EPYC, Intel Xeon).", "rev-vdW-DF2 single point on a slab, with a search for lower electronic states, 3 runs (108 to 115 atoms): 31 to 1,487 s each on 16 vCPUs (AMD EPYC, Intel Xeon).", "r²SCAN+rVV10 single point on a slab, with a search for lower electronic states, 2 runs (108 to 115 atoms): 227 to 230 s each on 16 vCPUs (AMD EPYC).", "optB88-vdW single point on a slab, with a search for lower electronic states, 2 runs (108 to 115 atoms): 95 to 112 s each on 16 vCPUs (Intel Xeon).", "RPBE single point on a slab, with a search for lower electronic states, 2 runs (108 to 115 atoms): 94 to 122 s each on 16 vCPUs (AMD EPYC, Intel Xeon).", "rev-vdW-DF2 force constants of an adsorbate by finite differences in the DFT code, 2 runs (115 atoms): 713 to 733 s each on 16 vCPUs (Intel Xeon)."]}